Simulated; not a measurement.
{"fragment": "Cl", "formula": "Cl", "covered_by": "Cl*, 14 in the cell, or 9.6 a nm²", "face": "θ-CuAl₂(001)", "about": "Part of a network of reactions for the thermal atomic layer deposition of CuAl2 on itself. The slab was cut from the crystal at rev-vdW-DF2's lattice (a = 6.044, c = 4.870 Å), and is 7.1 Å thick, with its lowest 55% of atoms held and Al outermost. In rev-vdW-DF2 it had the lowest surface energy of 29 endings of 9 low-index faces that aren't polar, each in its smallest cell, at chemical potentials midway between those of the film's equilibria with its two neighbouring solids. In rev-vdW-DF2's tests of this slab with Cl, CO and an adatom, a finer k-mesh than the energies' moved an energy of adsorption by up to 0.07 eV (5.8%), a wider cell (where the site was the same) by 0.02 eV (1.8%), and more held layers by 0.10 eV (8.0%), where the percentages are of those energies' mean size. The film is taken to be this form of the crystal, though it may grow in another, or be amorphous.", "method": "Plane-wave PAW DFT in our DFT code. rev-vdW-DF2 made the structures and vibrations, from starts that learned potentials proposed, and r²SCAN+rVV10, optB88-vdW and RPBE are single points on those structures. optB88-vdW is close kin to rev-vdW-DF2, so their agreement shows little. RPBE has no dispersion, so it binds large fragments too weakly, to the slab and to each other. A star marks what is adsorbed. Energies are electronic, with no zero-point energy unless they say so. PET-MAD ran with D3 dispersion. The slab is Al64Cu24, with its lowest 48 atoms held, in a cell of 1.46 nm² by 22.5 Å, with a dipole correction. Its k-mesh is 3×3 for structures and 3×3 for energies, which are extrapolated from a Gaussian smearing of 0.2 eV. Each energy had a search for lower electronic states. rev-vdW-DF2's also tested for a magnet, and the other methods have spin only where it found one. In a bond or a structure the slab's atoms are marked (s) and the layer's (l), and z is from the slab's highest atom under the layer alone. Atoms count as bonded within 1.22 times the sum of their covalent radii plus 0.1 Å, and hollows of different stacking aren't told apart. Wavenumbers are with the slab held still, so by the reduced mass the stretch of a bond to one of its atoms is too low, by up to about half where that atom is much the lighter. The layer is held still too, so the stretch of a heavy atom's bond to one of its light atoms can be several times too low. The layer's copies are spectators, and whatever the equation names is added to them. Every structure has that same count, which stay whole on the slab but are arranged anew, and its energy is taken against the layer alone, as its own search arranged it, which needn't be the lowest way. What is added can squeeze the spectators into the rest of a small cell, which can cost more than on a wide face at this coverage. Only a metal atom that is added, bare or in a complex, may bond to spectators, and not if one of its ligands is their like. Any other bond to one counts as another species, and so as another step. Whether such a layer would form, or last at a process's temperature, isn't tested here.", "the_layer_alone_in_rev-vdW-DF2": {"copies_by_their_bonds": {"Cl to 2 Al": 8, "Cl to 1 Al": 5, "Cl to 3 Al": 1}, "it_rebuilds_the_face": "It moves atoms of the slab by up to about 1.7 Å."}, "known_errors": ["Against 9 binding energies of H, O and small molecules on Ru, Rh and Ir, derived from measurements, the mean absolute error was 0.33 eV (29% of the mean size) in rev-vdW-DF2, 0.49 (43%) in r²SCAN+rVV10, 0.33 (29%) in optB88-vdW and 0.29 (25%) in RPBE. In rev-vdW-DF2, all of them were too strong. RPBE's error is mostly that of NH₃ and two alkanes, which it binds too weakly or not at all. In rev-vdW-DF2, 7 differences between them of over 0.2 eV (0.61 on average) were 25% off, and 100% had the right sign. So rev-vdW-DF2 missed our pass mark (0.2 eV and 25%, with differences under 50% off and 85% right in sign). Trends between faces are barely tested. No measured case had a halogen, a precursor or a large ligand, or was on Mo or a compound.", "That check is of clean faces. Among spectators only two values were checked, water's binding among O on Ru and CO's barrier to burning among O on Rh (with 0.44 of a layer, against the measured 0.5), and the mean absolute error was 0.18 eV (20% of the mean size) in rev-vdW-DF2, 0.33 (37%) in r²SCAN+rVV10, 0.18 (21%) in optB88-vdW and 0.27 (30%) in RPBE. These are too few for a pass.", "A lower arrangement may exist. A fragment that is no step's reactant has seldom had such a start.", "Of 161 random states and tops on covered faces, a search twice as long from another seed found one lower by over 0.1 eV for 29 (18%), by 1.12 eV at most, and only a higher one for 25. It found one for 1 of the 2 that had none.", "In 14 random cases with no spin in the narrower cells, VASP's r²SCAN+rVV10 gave the saddles' heights over their two ends within 0.008 eV of this program's on average (1.0% of their mean size), and 0.04 eV at worst."], "search": "The learned potential PET-MAD relaxed 56 starts, and then 32 changes to the lowest. Some were set aside, as one of the slab's atoms left its site (7 starts). Another learned potential relaxed the lowest again. DFT relaxed 5 of the proposed structures.", "reaction": "Cl(g) → Cl*", "its_energy_eV": {"covered": {"rev-vdW-DF2": -3.37, "r²SCAN+rVV10": -3.49, "optB88-vdW": -3.53, "RPBE": -2.69, "range": "0.84 eV, 26% of their mean size (0.16 eV without RPBE)", "signs": "agree"}, "clean": {"rev-vdW-DF2": -3.9, "r²SCAN+rVV10": -3.91, "optB88-vdW": -3.94, "RPBE": -3.58}}, "rise_from_the_clean_face_eV": {"rev-vdW-DF2": 0.53, "r²SCAN+rVV10": 0.42, "optB88-vdW": 0.4, "RPBE": 0.89, "range": "0.49 eV, 87% of their mean size (0.13 eV without RPBE)", "signs": "agree"}, "in_rev-vdW-DF2": {"bonded": "Cl to 1 Al", "bonded_on_the_clean_face": "Cl to 1 Al", "bonds_to_the_slab_Å": {"Cl1–Al(s)": [2.13]}, "bader_charge_e": -0.77, "work_function_eV": {"the_layer_alone": 5.3, "with_it": 5.39}, "to_the_nearest_spectators_Å": ["Cl1–Cl(l) 3.32", "Cl1–Cl(l) 3.37", "Cl1–Cl(l) 3.38"], "structure_Å": "Cl1 0.00 0.00 2.02; Al(s) -0.30 -0.91 0.12; Cl(l) -2.30 -1.95 0.64; Cl(l) -2.93 1.05 0.73; Cl(l) 2.41 2.24 1.27"}, "doubts": ["Some of these results are doubtful; see the notes after them."], "notes_on_the_results": {"doubts": ["Cl*, with the layer, moves an atom of the slab by about 1.88 Å, so it doesn't simply lie on the face as that was cut.", "In rev-vdW-DF2 1 of 5 starts of Cl* didn't stay as they were. The lowest of those moved an atom of the surface by 3.2 Å, 0.29 eV below the given state, which may be short-lived."]}, "run_times": ["a search for a fragment's layers with the learned potential PET-MAD (108 atoms): 1,717 s on 16 vCPUs (AMD EPYC).", "anneals by molecular dynamics, and relaxations with a learned potential, and not DFT (102 atoms): 121 s on one shared H100.", "relaxations with a learned potential, and not DFT, 2 runs (102 to 103 atoms): 2 s each on one shared H100.", "rev-vdW-DF2 relaxation of a slab in our DFT code, 10 runs (102 to 103 atoms): 93 to 479 s each on 16 vCPUs (AMD EPYC, Intel Xeon).", "rev-vdW-DF2 single point on a slab in our DFT code, with a search for lower electronic states, 4 runs (102 to 103 atoms): 158 to 346 s each on 16 vCPUs (AMD EPYC, Intel Xeon).", "a search for a fragment's poses with the learned potential PET-MAD (89 atoms): 58 s on 16 vCPUs (AMD EPYC).", "a search for a fragment's poses among spectators with the learned potential PET-MAD (103 atoms): 555 s on 16 vCPUs (Intel Xeon).", "r²SCAN+rVV10 single point on a slab in our DFT code, with a search for lower electronic states, 2 runs (102 to 103 atoms): 160 to 200 s each on 16 vCPUs (AMD EPYC, Intel Xeon).", "optB88-vdW single point on a slab in our DFT code, with a search for lower electronic states, 2 runs (102 to 103 atoms): 43 to 49 s each on 16 vCPUs (AMD EPYC).", "RPBE single point on a slab in our DFT code, with a search for lower electronic states, 2 runs (102 to 103 atoms): 44 to 55 s each on 16 vCPUs (AMD EPYC).", "rev-vdW-DF2 force constants of an adsorbate by finite differences in our DFT code (103 atoms): 183 s on 16 vCPUs (AMD EPYC)."]}